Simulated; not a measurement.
{"formula": "YMnAu4", "space_group": "P4/mmm", "property": "relaxed structure and formation energy", "method": {"name": "r²SCAN", "program": "dft", "known_error": "On magnetic metals in our tests, it missed measured formation enthalpies by 0.08 eV per atom and volumes by 2% on average. Its competing phases and elements may have used any of our builds. Put on one zero, their energies agreed within 0.13 meV per atom in nine of ten, but about one magnetic run in fifty ended in another state."}, "notes": ["A learned potential took the relaxation's first steps, and DFT finished it. No distortion of lower symmetry was looked for, except any that an order of spins or orbitals brings, so the crystal may be unstable against one.", "The values with spin–orbit coupling rest on a further run, with no atom moved and the spins started along c. All the others leave it out.", "The hull is built from a list of measured and predicted phases of these elements, in the same method. Most of those were relaxed by a learned potential and then loosely by DFT, which in a few left the potential's cell as it was.", "In our tests the cohesive energies of 22 transition metals missed by 0.4 eV per atom on average, and a compound carries its elements' errors in proportion.", "The states at the Fermi level are averaged over about 0.1 eV.", "A label such as Au1 counts that element's sites, in the structure's order.", "The formation energy is relative to hcp Y (ferromagnetic in r²SCAN, unlike the real metal; the moments lower that metal by about 40 meV per Y atom), antiferromagnetic δ-Mn (lower in r²SCAN than its usual form) and fcc Au.", "Our list of phases has no other structure of this formula, so none was compared.", "r²SCAN can give a metal moments that are too large, or that the real one lacks, and can choose the wrong order."], "caution": "Some of these results are doubtful; see the notes after them.", "values": {"formation_energy_eV_per_atom": -0.566, "energy_above_hull_meV_per_atom": 55, "cohesive_energy_eV_per_atom": 4.07, "band_gap_eV": 0.0, "states_at_fermi_level_per_eV_per_atom": 0.3, "unenhanced_sommerfeld_coefficient_mJ_per_K2_per_mol_of_atoms": 0.72, "density_g_per_cm3": 13.61, "volume_Å3_per_atom": 18.95, "magnetic_order": "antiferromagnetic", "kind_of_order_is_decided_in_this_method": true, "net_moment_μB_per_formula_unit": 0.0, "formation_energy_with_spin_orbit_eV_per_atom": -0.574, "band_gap_with_spin_orbit_eV": 0.0, "states_at_fermi_level_with_spin_orbit_per_eV_per_atom": 0.31, "dimensions_of_bonding": 3, "is_polar": false, "nearest_neighbours_Å": {"Au–Au": 2.74, "Mn–Au": 2.83, "Y–Au": 3.0}, "neighbours": {"Y": "10 Au (8 at 3.00 and 2 at 3.06 Å) and 4 Y at 3.58 Å", "Mn": "10 Au (2 at 2.83 and 8 at 2.88 Å)", "Au1": "5 Au (1 at 2.74 and 4 at 2.92 Å), 4 Mn at 2.88 Å and 1 Y at 3.06 Å", "Au2": "1 Mn at 2.83 Å, 5 Au (4 at 2.92 and 1 at 3.22 Å) and 4 Y at 3.00 Å"}, "shortest_distances_of_other_pairs_Å": {"Mn–Mn": 3.58}, "lowest_mixture_of_other_formulas": [{"formula": "YAu3", "space_group": "Pmmn", "share_of_atoms": 0.667, "formation_energy_eV_per_atom": -0.759, "structure_is_from": "the Materials Project"}, {"formula": "MnAu", "space_group": "P4/mmm", "share_of_atoms": 0.333, "formation_energy_eV_per_atom": -0.345, "structure_is_from": "the Materials Project"}], "energy_above_that_mixture_meV_per_atom": 55}, "structure": {"cell": {"a": 3.581, "c": 8.868}, "sites": [["Y", "1a", 0, 0, 0], ["Mn", "1d", 0.5, 0.5, 0.5], ["Au", "2g", 0, 0, 0.3454], ["Au", "2h", 0.5, 0.5, 0.1813]], "relaxed_in": "r²SCAN", "before_relaxation": {"source": "a calculated one from the Open Quantum Materials Database", "space_group": "P4/mmm", "cell": {"a": 3.604, "c": 8.924}, "sites": [["Y", "1a", 0, 0, 0], ["Mn", "1d", 0.5, 0.5, 0.5], ["Au", "2g", 0, 0, 0.3455], ["Au", "2h", 0.5, 0.5, 0.1813]]}}, "notes_on_the_results": {"notes": ["In its magnetic order, a distortion shifts atoms by up to 0.01 Å, which is averaged out in the structure that is given."]}, "run_times": {"relaxation_and_ground_state": ["The learned potential PET-OMat, first guess at the structure, which DFT may not use (6 atoms): 10 s on 4 vCPUs (AMD EPYC).", "r²SCAN single point, 10 runs (spin-polarised): from 9 s (6 atoms, 100 k-points) to 27 s (12 atoms, 256 k-points, light settings) on 4 vCPUs (AMD EPYC), summing to 3.0 min.", "r²SCAN single point, 8 runs (spin-polarised): from 9 s (12 atoms, 192 k-points, light settings) to 41 s (24 atoms, 196 k-points) on 16 vCPUs (AMD EPYC), summing to 2.7 min.", "r²SCAN relaxation, 5 runs (spin-polarised): from 10 s (6 atoms, 768 k-points, 4 steps) to 77 s (24 atoms, 196 k-points, 5 steps) on 16 vCPUs (AMD EPYC), summing to 2.5 min.", "r²SCAN single point with band energies (24 atoms, 196 k-points, bands at 90 k-points, spin-polarised): 86 s on 16 vCPUs (AMD EPYC).", "r²SCAN single point with density of states (24 atoms, 64 k-points, 512-point k-mesh for the density of states, spin-polarised): 55 s on 16 vCPUs (AMD EPYC).", "r²SCAN+SOC single point with density of states (24 atoms, 64 k-points, 512-point k-mesh for the density of states): 2.5 min on 16 vCPUs (AMD EPYC).", "Together these used 2.9 vCPU-hours."]}}